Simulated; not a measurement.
{"formula": "Mg2ZnO3", "space_group": "P-3m1", "property": "Bader charges", "method": {"name": "r²SCAN, with Bader's analysis of the density", "program": "our DFT code", "known_error": "In our tests on over 100 crystals, our DFT code's and VASP's mean charges of an element differed by 0.01 e in the median, and by about 0.3 e at most, in perchlorates, where our DFT code's match a calculation with all the electrons."}, "notes": ["Sites are numbered by element in the order of the structure's list, and are given only where an element's atoms differ by 0.05 e or more.", "A Bader charge is not an oxidation state: in a salt it's usually smaller, and in an alloy it also counts how the atoms share the space.", "Our own script averages the atoms' charges, and gives any maximum of the density on a bond between two like atoms of a non-metal or metalloid to those atoms.", "The remaining notes are on the crystal's structure and ground state.", "The gap in r²SCAN is typically 20 to 30% too narrow, by our tests."], "caution": "The crystal's structure or ground state is in some doubt; see the notes after the results.", "values": {"mean_charges_e": {"Mg": 1.75, "Zn": 1.32, "O": -1.6}, "charges_of_unlike_sites_e": {"O1": -1.74, "O2": -1.54}, "mean_basin_volumes_Å3": {"Mg": 4.5, "Zn": 8.5, "O": 13.1}}, "structure": {"cell": {"a": 2.991, "c": 7.307}, "sites": [["Mg", "2d", "1/3", "2/3", 0.3341], ["Zn", "1a", 0, 0, 0], ["O", "1b", 0, 0, 0.5], ["O", "2d", "1/3", "2/3", 0.8283]], "relaxed_in": "r²SCAN", "starting_structure": "a calculated one from the Materials Project"}, "ground_state": {"method": "r²SCAN", "program": "our DFT code", "energy_above_hull_meV_per_atom": 34, "magnetic_order": "none"}, "notes_on_the_results": {"notes": ["The remaining notes are on the crystal's structure and ground state.", "Learned potentials relaxed some other structures of this formula and put them higher, and DFT didn't calculate them, so one may still be lower."]}, "run_times": {"this_property": ["Our DFT code, r²SCAN single point with Bader charges (6 atoms, 735 k-points): 5 s on 4 vCPUs (AMD EPYC)."]}}